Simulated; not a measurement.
{"formula": "AuBS2", "space_group": "C2/c", "property": "Seebeck coefficient against doping and temperature", "of": {"carriers": "holes"}, "method": {"name": "Boltzmann equation at a constant relaxation time, on r²SCAN's bands with spin–orbit coupling and without rVV10", "program": "The DFT code and BoltzTraP2 26.3.1", "known_error": "In our only tests with gaps over 1 eV in r²SCAN, on three oxides and TiCoSb, whose gaps reach 2.2 eV, it fell short of all 14 measured coefficients, typically by a third."}, "notes": ["BoltzTraP2 interpolated the bands from 456 k-points that symmetry leaves distinct, and misses further points near the edges by about 1 meV.", "Each mass is that of one parabolic band with as many holes and the same conductivity or Seebeck coefficient.", "The values without an axis are for grains of all orientations side by side. In so low a symmetry the axes are the conductivity's principal ones, which are found anew at each doping and temperature.", "While one sign of carrier conducts, the coefficient depends on how the relaxation time changes with energy, and not on its length. The second set of values has scattering in proportion to the density of states, which in doped crystals missed measurements by more, nearly always falling short, and sometimes had the wrong sign.", "The highest power factor is sought among the dopings of 10¹⁷ to 10²¹ per cm³ that give the coefficient the carriers' own sign, and leave the Fermi level within 0.5 eV of the gap.", "Doping only moves the Fermi level in the static crystal's bands, which is crude at 10²¹ per cm³. Phonon drag and polarons are left out, and whether the crystal can be so doped or so heated isn't calculated.", "The remaining notes are on the crystal's structure and ground state.", "The gap in r²SCAN+rVV10 is typically 20 to 30% too narrow, by our tests."], "caution": "Some of these results are doubtful; see the notes after them.", "values": {"net_doping_per_cm3": [1e+18, 1e+19, 1e+20, 1e+21], "seebeck_coefficient_microvolt_per_K": {"300 K": [517, 321, 144, 36], "600 K": [611, 414, 223, 69], "900 K": [662, 465, 270, 97]}, "seebeck_coefficient_with_scattering_by_density_of_states_microvolt_per_K": {"300 K": [461, 267, 98, 28], "600 K": [555, 358, 172, 52], "900 K": [612, 414, 223, 72]}, "seebeck_coefficient_by_axis_microvolt_per_K": {"best conducting": {"300 K": [517, 321, 144, 36], "600 K": [613, 415, 225, 70], "900 K": [664, 466, 271, 97]}, "second": {"300 K": [520, 324, 147, 39], "600 K": [617, 419, 229, 74], "900 K": [669, 472, 277, 102]}, "third": {"300 K": [512, 316, 135, 23], "600 K": [593, 395, 203, 51], "900 K": [638, 441, 246, 78]}}, "conductivity_over_relaxation_time_1e18_per_ohm_m_s": {"300 K": [0.04, 0.4, 3.9, 31], "600 K": [0.037, 0.37, 3.6, 30], "900 K": [0.035, 0.34, 3.4, 29]}, "conductivity_over_relaxation_time_by_axis_1e18_per_ohm_m_s": {"best conducting": {"300 K": [0.062, 0.62, 6.0, 50], "600 K": [0.058, 0.57, 5.6, 48], "900 K": [0.054, 0.54, 5.3, 46]}, "second": {"300 K": [0.039, 0.39, 3.9, 34], "600 K": [0.038, 0.37, 3.7, 33], "900 K": [0.036, 0.36, 3.5, 33]}, "third": {"300 K": [0.02, 0.19, 1.8, 9.8], "600 K": [0.016, 0.16, 1.6, 9.5], "900 K": [0.014, 0.14, 1.3, 9.1]}}, "undoped_seebeck_coefficient_microvolt_per_K": {"900 K": 273}, "undoped_seebeck_coefficient_with_scattering_by_density_of_states_microvolt_per_K": {"900 K": 674}, "undoped_seebeck_coefficient_by_axis_microvolt_per_K": {"best conducting": {"900 K": 246}, "second": {"900 K": 453}, "third": {"900 K": 13}}, "undoped_conductivity_over_relaxation_time_1e18_per_ohm_m_s": {"900 K": 0.00084}, "undoped_conductivity_over_relaxation_time_by_axis_1e18_per_ohm_m_s": {"best conducting": {"900 K": 0.0013}, "second": {"900 K": 0.0008}, "third": {"900 K": 0.00041}}, "undoped_carriers_of_each_sign_per_cm3": {"900 K": 1.6e+16}, "fermi_level_below_the_valence_band_top_eV": {"300 K": [-0.09, -0.03, 0.05, 0.26], "600 K": [-0.24, -0.12, 0.02, 0.25], "900 K": [-0.41, -0.23, -0.04, 0.24]}, "conductivity_mass_in_electron_masses": {"300 K": [0.7, 0.7, 0.72, 0.9], "600 K": [0.76, 0.76, 0.78, 0.93], "900 K": [0.82, 0.82, 0.83, 0.96]}, "seebeck_mass_in_electron_masses": {"300 K": [1.2, 1.2, 1.2, 1.2], "600 K": [1.2, 1.2, 1.3, 1.2], "900 K": [1.2, 1.2, 1.2, 1.2]}, "highest_power_factor_over_relaxation_time_1e10_W_per_m_K2_s": {"300 K": 8.1, "600 K": 21, "900 K": 33}, "doping_at_that_power_factor_per_cm3": {"300 K": 1e+20, "600 K": 3e+20, "900 K": 4e+20}, "seebeck_coefficient_at_that_power_factor_microvolt_per_K": {"300 K": 129, "600 K": 147, "900 K": 158}, "gap_of_these_bands_eV": 1.56}, "structure": {"cell": {"a": 7.129, "b": 9.767, "c": 5.203, "beta": 113.86}, "sites": [["Au", "4e", 0, 0.0742, 0.25], ["B", "4e", 0, 0.4957, 0.25], ["S", "8f", 0.1489, 0.3944, 0.5882]], "relaxed_in": "r²SCAN+rVV10", "starting_structure": "a calculated one from the Alexandria database"}, "ground_state": {"method": "r²SCAN+rVV10", "program": "dft", "energy_above_hull_meV_per_atom": 74, "magnetic_order": "none"}, "notes_on_the_results": {"notes": ["The bands have a gap of 1.56 eV, against a gap of 1.64 eV without spin–orbit coupling.", "Within 0.3 eV of their top, the valence bands have maxima at a point near k = (0.5, 0, 0.07) (2 valleys). Here k is in the reciprocal axes of the conventional cell. Valleys with a barrier of under 15 meV between them count as one.", "The undoped values hang on the gap, and the coefficient above all on the assumption that electrons and holes have the same relaxation time. At 900 K they hold only for a perfect crystal, since a real one's defects can outnumber so few carriers. At 900 K the coefficient can be tens of μV/K off, since the sums count no state over 18 kT from the Fermi level. At 300 and 600 K the gap is too wide for the sums to give them."]}, "run_times": {"this_property": ["r²SCAN single point, 2 runs (8 atoms): 7 s (60 k-points) and 12 s (252 k-points) on 4 vCPUs (AMD EPYC).", "r²SCAN single point with band energies, 3 runs (8 atoms, 60 k-points): from 6 s (bands at 15 k-points) to 15 s (bands at 131 k-points) on 4 vCPUs (AMD EPYC), summing to 30 s.", "r²SCAN+SOC single point with band energies, 3 runs (8 atoms, 60 k-points): from 7 s (bands at 76 k-points) to 69 s (bands at 299 k-points) on 16 vCPUs (AMD EPYC), summing to 89 s.", "BoltzTraP2, band interpolation and Boltzmann transport (8 atoms, 5 bands, 456 irreducible k-points): 11 s on 4 vCPUs (AMD EPYC).", "BoltzTraP2, band interpolation and search for valleys (8 atoms, 5 bands, 456 irreducible k-points): 9 s on 4 vCPUs (AMD EPYC).", "Together these used 28 vCPU-minutes."]}}